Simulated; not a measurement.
{"series": "Loss of Br from ZnBrZ as a radical, in the gas", "what_changes": "the ligand Z, which stays", "about": "These values are gathered from the members' own records, and the series may have further members that aren't given here. A pair of members is compared in the methods that have both. The methods disagree on it if two put it in opposite orders, each by more than any stated margin, and it's otherwise too close to tell if one is within that margin. Signs are counted likewise. A percentage is null where the mean size is within the margin. Agreement between methods doesn't show that they're right.", "quantities": [{"quantity": "the reaction's enthalpy at 298 K, in kJ/mol", "methods_and_checks": ["Single points, in Gaussian bases, on PBE0-D3(BJ) structures, with shared vibrational and spin–orbit terms. CCSD(T) is in a triple-zeta basis, with MP2's correction to quadruple zeta. A member may never have been made. The check that follows covers only the members that are marked as within it. On 36 measured main-group bond enthalpies (nearly all to H, halogens or alkyls, and none of them to Ga or In), ωB97M-V is off by a mean of 10 kJ/mol (3.1%), and passes the marks that were set beforehand."], "members": [{"member": "ZnHBr (Z = H)", "note": "It's within the check.", "ωB97M-V": 391.9, "PBE0-D3(BJ)": 392.4, "r²SCAN-D4": 397.1, "ωB97M(2)": 402.2, "CCSD(T)": 406.0}, {"member": "ZnMeBr (Z = Me)", "note": "It's within the check.", "ωB97M-V": 394.5, "PBE0-D3(BJ)": 395.8, "r²SCAN-D4": 400.1, "ωB97M(2)": 405.9, "CCSD(T)": 409.6}, {"member": "ZnClBr (Z = Cl)", "note": "It's within the check.", "ωB97M-V": 369.2, "PBE0-D3(BJ)": 370.1, "r²SCAN-D4": 374.2, "ωB97M(2)": 378.6, "CCSD(T)": 383.5}, {"member": "ZnBr2 (Z = Br)", "note": "It's within the check.", "ωB97M-V": 365.8, "PBE0-D3(BJ)": 366.6, "r²SCAN-D4": 371.0, "ωB97M(2)": 376.5, "CCSD(T)": 381.4}], "agreement": {"margin": 4.0, "all methods": {"on_each_member's_sign": {"agree": 4, "disagree": 0}, "on_each_pair's_order": {"agree": 4, "disagree": 0, "too_close_to_tell": 2}}, "PBE0-D3(BJ) against ωB97M-V": {"on_each_member's_sign": {"agree": 4, "disagree": 0}, "on_each_pair's_order": {"agree": 4, "disagree": 0, "too_close_to_tell": 2}, "mean_difference": 0.875, "mean_absolute_difference_as_percent_of_the_mean_size": 0.2, "mean_absolute_difference_in_changes_between_members_as_percent_of_their_mean_size": 2.3}, "r²SCAN-D4 against ωB97M-V": {"on_each_member's_sign": {"agree": 4, "disagree": 0}, "on_each_pair's_order": {"agree": 4, "disagree": 0, "too_close_to_tell": 2}, "mean_difference": 5.25, "mean_absolute_difference_as_percent_of_the_mean_size": 1.4, "mean_absolute_difference_in_changes_between_members_as_percent_of_their_mean_size": 1.7}, "ωB97M(2) against ωB97M-V": {"on_each_member's_sign": {"agree": 4, "disagree": 0}, "on_each_pair's_order": {"agree": 4, "disagree": 0, "too_close_to_tell": 2}, "mean_difference": 10.5, "mean_absolute_difference_as_percent_of_the_mean_size": 2.7, "mean_absolute_difference_in_changes_between_members_as_percent_of_their_mean_size": 5.9}, "CCSD(T) against ωB97M-V": {"on_each_member's_sign": {"agree": 4, "disagree": 0}, "on_each_pair's_order": {"agree": 4, "disagree": 0, "too_close_to_tell": 2}, "mean_difference": 14.8, "mean_absolute_difference_as_percent_of_the_mean_size": 3.9, "mean_absolute_difference_in_changes_between_members_as_percent_of_their_mean_size": 4.9}}}, {"quantity": "the length of the bond that breaks, in Å", "methods_and_checks": ["Relaxed in PBE0-D3(BJ), in the DFT code. On 33 measured gas-phase bond lengths, PBE0-D3(BJ) is off by a mean of 0.009 Å (0.5%), and passes the marks that were set beforehand."], "members": [{"member": "ZnHBr (Z = H)", "PBE0-D3(BJ)": 2.218}, {"member": "ZnMeBr (Z = Me)", "PBE0-D3(BJ)": 2.225}, {"member": "ZnClBr (Z = Cl)", "PBE0-D3(BJ)": 2.198}, {"member": "ZnBr2 (Z = Br)", "PBE0-D3(BJ)": 2.203}]}]}